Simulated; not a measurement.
{"formula": "CrCl3", "space_group": "C2/m", "property": "the band gap in LAK, TASK, mTASK or HLE17, semilocal stand-ins for a hybrid", "method": {"name": "a meta-GGA made for gaps, starting from the crystal as relaxed in r²SCAN+U+rVV10 (U = 1 eV on Cr)", "program": "VASP 6.6.1", "settings": {"functional": "TASK"}, "run_in": "TASK", "in_general": "Each meta-GGA is self-consistent on the ground state's structure and magnetic order, without spin–orbit coupling. Against measured gaps, our mean signed errors for s–p semiconductors and for insulators over 4.5 eV were: TASK +0.1 and −0.5 eV, mTASK +0.4 and +0.5, LAK −0.2 and −2.4, HLE17 −0.3 and −1.7, and r²SCAN −0.6 and −2.5. All were low for oxides with empty d shells, and TASK averaged −0.7 in oxides and fluorides. VASP gives the levels, and our own scripts find the band edges. Any check in GPAW calls Libxc through a wrapper of our own for LAK and HLE17, and makes some of its PAW files afresh.", "caveats": ["An early structure has it in P3₂12. This is the accepted one at room temperature, in C2/m."]}, "structure": {"cell": {"a": 5.976, "b": 10.345, "c": 6.086, "beta": 108.55}, "sites": [["Cr", "4g", 0, 0.1666, 0], ["Cl", "4i", 0.2211, 0, 0.2331], ["Cl", "8j", 0.251, 0.3236, 0.2307]], "relaxed_in": "r²SCAN+U+rVV10 (U = 1 eV on Cr)", "starting_structure": "a calculated one from the Materials Project"}, "values": {"band_gap_in_TASK_in_eV": 2.08, "excess_of_the_least_direct_gap_over_the_band_gap_in_TASK_in_eV": 0.09}, "notes_on_the_results": {"notes": ["Band gap in TASK, by VASP, on the structure and in the magnetic order that r²SCAN+U+rVV10 gave: 2.08 eV, indirect, from the zone-boundary point k = (0, 1, 0) to a point near k = (0.14, 1, 0.36). Both edges belong to the majority spin. The least direct gap within one spin is 2.16 eV, at the zone-boundary point k = (0, 1, 0). Here k is in the reciprocal axes of the conventional cell.", "Band gap in r²SCAN+U+rVV10 itself, by our DFT code in the ground state: 2.58 eV, indirect, from the zone-boundary point k = (0, 1, 0) to a point near k = (0.14, 1, 0.36).", "Moments within atomic spheres in TASK: Cr 2.91 μB (r²SCAN+U+rVV10 has 2.74)."]}, "run_times": {"this_calculation": ["VASP, TASK ground state and band-edge search, including its r²SCAN start (8 atoms, 60 k-points, spin-polarised): 7.9 min on 16 vCPUs (AMD EPYC)."]}}